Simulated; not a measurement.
{"formula": "SnGe7", "space_group": "P-43m", "property": "quasiparticle band gap", "method": {"name": "G₀W₀ from HSE06, without phonons or spin–orbit coupling", "program": "dft", "known_error": "We have no test from so narrow a gap in HSE06, and in our tests on six crystals whose gaps in r²SCAN are too narrow to start from, G₀W₀ from HSE06 without spin–orbit coupling was 0.1 to 0.5 eV wider than the measured gap."}, "notes": ["Spin–orbit coupling on Sn can narrow the gap by tenths of an eV or more where its p or d states form a band edge, above all a degenerate one.", "The DFT code gives the quasiparticle levels, and our own scripts extrapolate them in plane waves and k-points and interpolate them onto a denser mesh of k-points.", "The remaining notes are on the crystal's structure and ground state.", "r²SCAN puts grey tin, the reference for Sn, about 0.1 eV per atom too far below white tin, the metal (against the real difference in Mehl et al., arXiv:2010.07168). So a metal's formation energy can be about 0.1 eV too high for each Sn atom, as our fit to measured intermetallics also finds, with a wide scatter. That changes its energy above the hull only where elemental Sn is a competing phase."], "caution": "Some of these results are doubtful; see the notes after them.", "values": {"band_gap_eV": 0.2, "gap_type": "direct", "valence_top_at": "Γ", "conduction_bottom_at": "Γ", "least_direct_gap_eV": 0.2, "numerical_error_eV": 0.06, "quasiparticle_weight_at_valence_top": 0.77, "quasiparticle_weight_at_conduction_bottom": 0.77, "gap_between_the_same_states_in_HSE06_eV": 0.14, "gap_between_the_same_states_with_bare_exchange_eV": 4.1, "band_gap_with_spin_orbit_eV": null}, "measured": ["Measured on SnGe7 (alloy, Fd-3m): band gap 0.49 eV (film, 4 K, photoluminescence peak).", "Measured on SnGe7 (alloy, Fd-3m): band gap 0.44 eV (film, 295 K, micro-photoluminescence peak of the direct band-edge emission).", "Measured on SnGe7 (alloy, Fd-3m): band gap 0.46 eV (film, 295 K, photoluminescence peak)."], "structure": {"cell": {"a": 5.795}, "sites": [["Sn", "1a", 0, 0, 0], ["Ge", "3c", 0, 0.5, 0.5], ["Ge", "4e", 0.2584, 0.2584, 0.2584]], "relaxed_in": "r²SCAN", "starting_structure": "an ordered model of a disordered alloy, made by putting other elements into a structure from the Materials Project or the Crystallography Open Database and relaxing it with the learned potential PET-OMat"}, "ground_state": {"method": "r²SCAN", "program": "dft", "energy_above_hull_meV_per_atom": 35, "band_gap_eV": 0.0, "band_gap_with_spin_orbit_eV": 0.0, "magnetic_order": "none"}, "notes_on_the_results": {"notes": ["On 128 k-points, with the screening and the empty bands cut off at 100 eV, G₀W₀'s gap is an unconverged 0.35 eV. Extrapolating the mesh, from 54 and 128 points, changes that by −0.01 eV. Extrapolating the basis, by runs with harder PAW files and cutoffs of up to 260 eV on a coarser mesh, and by a remainder that is fitted to higher cutoffs in small cells, changes it by −0.14 eV. The numerical error is about ±0.06 eV, mostly from the basis.", "A gap as narrow as HSE06's screens too strongly, and one step of GW from it is unreliable.", "The gap with spin–orbit coupling isn't given. The coupling's effect is taken from r²SCAN's band edges, and without a hybrid the crystal has hardly any gap.", "The remaining notes are on the crystal's structure and ground state.", "The ground state's bands, in r²SCAN, touch or overlap only slightly, and that functional can close a real gap."]}, "run_times": {"this_property": ["G₀W₀@HSE06 quasiparticle energies with their ground state, 2 runs (8 atoms, 498 bands, 100 eV screening cutoff): 14 s (2 k-points) and 74 s (32 k-points) on 4 vCPUs (AMD EPYC).", "G₀W₀@HSE06 quasiparticle energies with their ground state, 5 runs (8 atoms): from 11 s (2 k-points, 535 bands, 105 eV screening cutoff) to 90 s (128 k-points, 498 bands, 100 eV screening cutoff) on 16 vCPUs (AMD EPYC), summing to 3.2 min.", "r²SCAN single point with band energies, 2 runs (8 atoms, 256 k-points): 7 s (bands at 6 k-points) and 12 s (bands at 8 k-points) on 4 vCPUs.", "Together these used 59 vCPU-minutes."]}}